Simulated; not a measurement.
{"formula": "CdO", "space_group": "Pm-3m", "property": "band gap", "method": {"name": "HSE06, without phonons or spin–orbit coupling", "program": "dft", "known_error": "In our tests HSE06 closed several narrow gaps, of up to 0.3 eV, and an optical one of 0.75 eV. A zero can also be false where the real crystal has a lower symmetry."}, "notes": ["The calculation keeps the crystal's symmetry, so it could miss a gap that needs orbitals or charges to order, or atoms to pair."], "structure": {"cell": {"a": 2.889}, "sites": [["Cd", "1a", 0, 0, 0], ["O", "1b", 0.5, 0.5, 0.5]], "relaxed_in": "r²SCAN", "starting_structure": "a calculated one from the Materials Cloud three-dimensional crystals database, as copied in the data set Massive Atomic Diversity"}, "values": {"band_gap_eV": 0.0}, "measured": ["Measured on CdO (phase not stated): optical gap 2.1 eV (table mostly from optical gaps).", "Measured on CdO (Fm-3m): optical gap 2.29 eV (polycrystal, direct, Burstein-shifted, electron concentration 0.9 to 1.6e20 cm-3, photocurrent quantum yield spectra).", "Measured on CdO (Fm-3m): optical gap 2.5 eV (direct)."], "ground_state": {"method": "r²SCAN", "program": "dft", "energy_above_hull_meV_per_atom": 424, "band_gap_eV": 0.0, "magnetic_order": "none"}, "notes_on_the_results": {"notes": ["The remaining notes are on the crystal's structure and ground state.", "The crystal lies 424 meV per atom above another structure of this formula, a measured one (COD 9006671) in space group Fm-3m."]}, "run_times": {"this_property": ["HSE06 single point with band energies (2 atoms, 686 k-points, bands at 1 k-point): 11 s on 16 vCPUs (AMD EPYC)."]}}